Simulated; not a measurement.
{"material": "amorphous Hf₀.₈Y₀.₂O₁.₁₆N₀.₅ on monolayer WSe₂", "family": "amorphous insulators on monolayer channels", "design": {"channel": "WSe2", "host": "Hf", "guest": "Y", "share": 0.2, "nitrogen": 0.3}, "what": "one periodic stack of amorphous Hf₀.₈Y₀.₂O₁.₁₆N₀.₅ and monolayer WSe₂, with two interfaces", "formula": "Hf36W12Y9H8N23O55Se24", "method": "A stack is periodic, with one perfect trigonal prismatic sheet of 12 formula units between the two faces of a film of the insulator. The film was melted and quenched alone by the learned potential PET-MAD, with every mass set to 25 u, and four hydrogens on each face, which extra anions balance (two H₂O in an oxide). Restraints kept it within 21 Å, the anions apart, and each hydrogen on an anion near its face. That potential, with D3's dispersion, laid the sheet on the film and set the stack's height. Then r²SCAN+rVV10 relaxed its atoms for up to about eight steps at Γ, and r²SCAN at one other k-point lined up the sheet and the film's middle by the potentials at their atoms. The insulator's edges are medians over 6 cells of the glass alone, which PET-MAD quenched and r²SCAN relaxed. They are from PBE0 with 1/ε∞ of exact exchange, in one snapshot of PET-MAD's zero-point and 300 K vibrations. The sheet is cut from the 2H crystal, as r²SCAN+rVV10 relaxes that. Its edges are the free sheet's in HSE06, each moved as spin–orbit coupling moves r²SCAN's. The code is our DFT code, but for the crystal, the spin–orbit shifts and the glass's ε∞, which are VASP's.", "check_against_measurements": {"summary": "This method failed its check, against 20 barriers for holes by photoemission on MoS₂ and WS₂ of one or more layers. A change of insulator was 1.31 eV off (root mean square), where 0.5 was allowed and predicting no change gives 1.28. The values were 1.0 eV off, and the worst, one each of TiO₂ and ZnO, 2.5 eV. Three changes of channel on silica were 0.95 eV off, against 0.57. Six conduction edges by internal photoemission were from 0.4 eV too low to 1.4 eV too high. These figures are from before hydrogen was tethered to the anions in the melt. The channel's gap, which the barrier for electrons subtracts, is unchecked, as are the density, the permittivity and the bonds.", "properties": {}}, "caveats": ["The barriers rest on the dipoles of the film's faces, which the potential and the assumed amount of hydrogen set, and the standard errors leave that out. The potential feels no long-range field, and nothing keeps a film unpolarised. So a stack's barriers are for the film's middle, between faces whose own can differ by 2 eV. An insulator that is grown on a sheet may meet it quite differently, and its screening of the sheet's gap isn't included.", "A stack has a gap if r²SCAN gives it over 0.3 eV at its one k-point. The others are averaged in, and the mean is unsound if they are the majority.", "By our own rule, a cell is partly crystallised if its cations' strongest Bragg peak is over half a perfect crystal's. Glassy ones have 0.15 to 0.4 of it, and some lie between.", "The hybrid's gaps of these glasses can miss those of real films by about 2 eV either way. Silica's is 9.9 eV against a measured 8.9 (Afanas'ev and Stesmans, 2000).", "The quick quench leaves defects in some films, such as molecules of water, or silicon with under four anions."], "this_stack": {"electron_barrier_ev": 1.736, "hole_barrier_ev": 0.772, "r2scan_gap_at_one_k_point_ev": 1.778}, "mean_of_all_stacks": {"electron_barrier_ev": 1.687, "hole_barrier_ev": 0.821, "percent_with_a_gap": 100.0}, "partly_crystallised": false, "strongest_bragg_peak_of_the_cations": 0.293, "closest_pair_across_without_hydrogen": {"atoms": "Se–O", "angstrom": 3.14}, "hydrogens_on_no_anion": 0, "oxygens_with_two_or_more_hydrogens": 0, "quench_ps": 13.8, "structure_from_learned_potential": {"lattice_angstrom": [[11.424, 0.0, 0.0], [-5.712, 9.894, 0.0], [0.0, 0.0, 26.508]], "sites_fractional": [["W", 0.166, 0.6541, 0.0532], ["Se", 0.8336, 0.3205, 0.9911], ["Se", 0.8315, 0.3208, 0.1162], ["W", 0.333, 0.989, 0.0523], ["Se", 0.0, 0.6547, 0.9907], ["Se", 1.0, 0.6552, 0.1158], ["W", 0.1662, 0.1542, 0.053], ["Se", 0.8332, 0.8215, 0.99], ["Se", 0.8328, 0.8209, 0.1158], ["W", 0.3339, 0.4875, 0.0536], ["Se", 0.9996, 0.1547, 0.9904], ["Se", 0.9996, 0.1531, 0.1164], ["W", 0.5008, 0.8212, 0.0524], ["Se", 0.165, 0.4842, 0.9923], ["Se", 0.1666, 0.4882, 0.1163], ["W", 0.4994, 0.3207, 0.0526], ["Se", 0.1658, 0.9881, 0.9898], ["Se", 0.167, 0.988, 0.1157], ["W", 0.6662, 0.655, 0.0528], ["Se", 0.3328, 0.3211, 0.9901], ["Se", 0.3334, 0.3205, 0.1159], ["W", 0.8333, 0.9878, 0.0531], ["Se", 0.4989, 0.6535, 0.9899], ["Se", 0.5003, 0.6556, 0.1158], ["W", 0.6657, 0.1542, 0.053], ["Se", 0.3332, 0.8211, 0.99], ["Se", 0.3339, 0.8221, 0.1141], ["W", 0.8331, 0.4878, 0.0533], ["Se", 0.5002, 0.1547, 0.9895], ["Se", 0.499, 0.1543, 0.1154], ["W", 0.0, 0.8221, 0.053], ["Se", 0.667, 0.4879, 0.9901], ["Se", 0.6658, 0.4878, 0.1154], ["W", 0.9985, 0.3193, 0.0542], ["Se", 0.6675, 0.9886, 0.99], ["Se", 0.6658, 0.9875, 0.1157], ["Hf", 0.7666, 0.3087, 0.6738], ["O", 0.8777, 0.9986, 0.4907], ["N", 0.1256, 0.1772, 0.8263], ["Hf", 0.8204, 0.6359, 0.6048], ["Hf", 0.3643, 0.7063, 0.629], ["O", 0.3283, 0.0592, 0.4374], ["Hf", 0.088, 0.9926, 0.673], ["Hf", 0.1472, 0.8354, 0.5696], ["N", 0.2024, 0.4732, 0.3597], ["O", 0.5119, 0.6796, 0.3913], ["Hf", 0.8969, 0.1907, 0.5203], ["O", 0.1642, 0.5151, 0.7888], ["Hf", 0.2053, 0.82, 0.7548], ["O", 0.7676, 0.4214, 0.4947], ["O", 0.4564, 0.3615, 0.396], ["O", 0.2053, 0.7388, 0.6178], ["Hf", 0.6524, 0.3189, 0.5628], ["O", 0.8651, 0.4201, 0.7365], ["N", 0.9729, 0.6242, 0.5647], ["O", 0.3348, 0.403, 0.5738], ["O", 0.1134, 0.988, 0.5327], ["O", 0.8258, 0.8992, 0.3031], ["O", 0.2705, 0.147, 0.7153], ["O", 0.6835, 0.9336, 0.4052], ["Y", 0.4414, 0.1589, 0.3704], ["O", 0.7661, 0.129, 0.6944], ["O", 0.8936, 0.3073, 0.8199], ["O", 0.0901, 0.6569, 0.7136], ["O", 0.6174, 0.0591, 0.7846], ["O", 0.8609, 0.7658, 0.5121], ["N", 0.9212, 0.2562, 0.4464], ["O", 0.8013, 0.6593, 0.6787], ["O", 0.2451, 0.0124, 0.325], ["O", 0.6513, 0.5125, 0.5571], ["O", 0.3775, 0.9538, 0.7085], ["Hf", 0.0782, 0.4707, 0.715], ["Y", 0.0861, 0.0798, 0.4578], ["O", 0.5825, 0.1899, 0.8536], ["O", 0.3028, 0.9972, 0.8122], ["Y", 0.6673, 0.7506, 0.6784], ["N", 0.5954, 0.1612, 0.6267], ["O", 0.8301, 0.0017, 0.8126], ["O", 0.1268, 0.1767, 0.6387], ["O", 0.7351, 0.7615, 0.5942], ["Y", 0.3433, 0.4098, 0.6622], ["N", 0.2876, 0.6031, 0.5611], ["N", 0.8812, 0.3038, 0.3512], ["Hf", 0.572, 0.9824, 0.7106], ["Hf", 0.9014, 0.9241, 0.5594], ["N", 0.8398, 0.0661, 0.5875], ["Y", 0.7887, 0.0539, 0.3454], ["Y", 0.698, 0.7771, 0.4529], ["O", 0.7238, 0.5912, 0.4436], ["O", 0.1076, 0.2128, 0.5259], ["O", 0.0466, 0.8813, 0.4152], ["O", 0.7343, 0.7077, 0.7833], ["N", 0.4948, 0.985, 0.3348], ["Hf", 0.0769, 0.5261, 0.5946], ["Hf", 0.9025, 0.6214, 0.4839], ["O", 0.6113, 0.2345, 0.4245], ["Hf", 0.8245, 0.3498, 0.4246], ["O", 0.4414, 0.9052, 0.449], ["Hf", 0.3622, 0.4935, 0.4083], ["Hf", 0.1012, 0.5835, 0.3605], ["Hf", 0.665, 0.8278, 0.8095], ["N", 0.6979, 0.1696, 0.5265], ["O", 0.4882, 0.6127, 0.6289], ["Y", 0.2792, 0.1877, 0.5688], ["Hf", 0.3574, 0.7511, 0.5066], ["O", 0.2825, 0.5769, 0.4594], ["Hf", 0.5617, 0.4079, 0.4621], ["O", 0.3555, 0.8052, 0.7909], ["O", 0.4248, 0.316, 0.8042], ["O", 0.0347, 0.2627, 0.7286], ["O", 0.7084, 0.4616, 0.794], ["Hf", 0.0237, 0.522, 0.8424], ["O", 0.0505, 0.6876, 0.8075], ["Hf", 0.9668, 0.1863, 0.7964], ["Hf", 0.5084, 0.0849, 0.4905], ["O", 0.7541, 0.4371, 0.6259], ["Hf", 0.055, 0.2926, 0.3876], ["Hf", 0.2283, 0.4215, 0.5137], ["O", 0.0344, 0.3911, 0.5389], ["N", 0.1786, 0.7738, 0.4986], ["N", 0.2662, 0.7628, 0.3778], ["O", 0.0956, 0.6973, 0.3036], ["O", 0.593, 0.2284, 0.725], ["N", 0.4433, 0.4827, 0.4848], ["N", 0.4423, 0.9327, 0.5484], ["O", 0.9947, 0.8504, 0.6134], ["Hf", 0.3376, 0.6499, 0.8299], ["Hf", 0.6205, 0.0197, 0.5883], ["O", 0.2548, 0.0174, 0.6242], ["Hf", 0.5229, 0.5875, 0.555], ["O", 0.4916, 0.6123, 0.8256], ["N", 0.5213, 0.8467, 0.8639], ["Y", 0.8833, 0.6392, 0.7502], ["Hf", 0.4775, 0.9956, 0.8358], ["Hf", 0.702, 0.282, 0.7948], ["O", 0.9064, 0.9766, 0.6832], ["O", 0.5983, 0.8343, 0.7431], ["O", 0.5574, 0.755, 0.5132], ["Hf", 0.4282, 0.14, 0.6694], ["O", 0.8748, 0.4875, 0.8864], ["O", 0.0781, 0.8882, 0.7359], ["Hf", 0.2887, 0.8667, 0.3066], ["N", 0.9602, 0.3651, 0.6457], ["N", 0.3409, 0.8406, 0.236], ["N", 0.0016, 0.0981, 0.3702], ["O", 0.1976, 0.3081, 0.439], ["O", 0.5082, 0.5228, 0.7179], ["Hf", 0.5572, 0.5051, 0.7857], ["Y", 0.0259, 0.9382, 0.3387], ["N", 0.9691, 0.5583, 0.4197], ["N", 0.5527, 0.8741, 0.6469], ["N", 0.4792, 0.2364, 0.5209], ["Hf", 0.9406, 0.1607, 0.6551], ["Hf", 0.2073, 0.8578, 0.4313], ["O", 0.4363, 0.2917, 0.6323], ["Hf", 0.2685, 0.1466, 0.7906], ["Hf", 0.48, 0.8441, 0.385], ["N", 0.1971, 0.6002, 0.8838], ["N", 0.2358, 0.5378, 0.6685], ["H", 0.7618, 0.8279, 0.2817], ["H", 0.8689, 0.3357, 0.3166], ["H", 0.433, 0.8958, 0.2197], ["H", 0.276, 0.773, 0.2106], ["H", 0.7975, 0.4516, 0.908], ["H", 0.1174, 0.1548, 0.864], ["H", 0.2056, 0.631, 0.9201], ["H", 0.543, 0.8379, 0.9007]]}, "structure_after_r2scan": {"lattice_angstrom": [[11.424, 0.0, 0.0], [-5.712, 9.894, 0.0], [0.0, 0.0, 26.508]], "sites_fractional": [["W", 0.1902, 0.6155, 0.0529], ["Se", 0.857, 0.2834, 0.9898], ["Se", 0.8565, 0.2825, 0.1159], ["W", 0.3569, 0.95, 0.0531], ["Se", 0.0232, 0.6169, 0.9909], ["Se", 0.0241, 0.6162, 0.1162], ["W", 0.1902, 0.116, 0.0529], ["Se", 0.8574, 0.7828, 0.9899], ["Se", 0.8565, 0.7827, 0.116], ["W", 0.3569, 0.4494, 0.0527], ["Se", 0.0237, 0.1163, 0.9899], ["Se", 0.0235, 0.116, 0.116], ["W", 0.5248, 0.7828, 0.0524], ["Se", 0.1898, 0.4482, 0.9899], ["Se", 0.1904, 0.4493, 0.116], ["W", 0.5231, 0.2822, 0.0529], ["Se", 0.1899, 0.9493, 0.9899], ["Se", 0.1908, 0.95, 0.1163], ["W", 0.6901, 0.6161, 0.0528], ["Se", 0.3567, 0.2825, 0.9897], ["Se", 0.3568, 0.2829, 0.1158], ["W", 0.8573, 0.9496, 0.0529], ["Se", 0.5237, 0.6156, 0.9893], ["Se", 0.5235, 0.6162, 0.1157], ["W", 0.6899, 0.1162, 0.0527], ["Se", 0.3579, 0.7842, 0.9902], ["Se", 0.3582, 0.7823, 0.1149], ["W", 0.8569, 0.4496, 0.0531], ["Se", 0.523, 0.1157, 0.9896], ["Se", 0.5235, 0.1159, 0.1161], ["W", 0.0239, 0.7834, 0.0534], ["Se", 0.6897, 0.4489, 0.9902], ["Se", 0.6897, 0.4493, 0.1159], ["W", 0.0235, 0.2826, 0.053], ["Se", 0.6917, 0.9505, 0.9897], ["Se", 0.6901, 0.9495, 0.1157], ["Hf", 0.7688, 0.3237, 0.6741], ["O", 0.8714, 0.0102, 0.4914], ["N", 0.1149, 0.1771, 0.8221], ["Hf", 0.8167, 0.6502, 0.6032], ["Hf", 0.3562, 0.713, 0.6318], ["O", 0.289, 0.0771, 0.4369], ["Hf", 0.0898, 0.0111, 0.6712], ["Hf", 0.1444, 0.8481, 0.5693], ["N", 0.1907, 0.4805, 0.3598], ["O", 0.5069, 0.6885, 0.3927], ["Hf", 0.8889, 0.2018, 0.5191], ["O", 0.1564, 0.5271, 0.7911], ["Hf", 0.2019, 0.8332, 0.7563], ["O", 0.7545, 0.4386, 0.4911], ["O", 0.4459, 0.38, 0.3967], ["O", 0.194, 0.7425, 0.6183], ["Hf", 0.6188, 0.3243, 0.5718], ["O", 0.8609, 0.4316, 0.7379], ["N", 0.9679, 0.6415, 0.5619], ["O", 0.3278, 0.4128, 0.5752], ["O", 0.104, 0.9959, 0.5335], ["O", 0.8108, 0.9017, 0.3088], ["O", 0.2854, 0.1869, 0.7099], ["O", 0.6683, 0.9485, 0.41], ["Y", 0.4121, 0.1827, 0.3744], ["O", 0.7693, 0.145, 0.6957], ["O", 0.8892, 0.3178, 0.8211], ["O", 0.084, 0.6725, 0.7147], ["O", 0.6106, 0.0711, 0.784], ["O", 0.8449, 0.7717, 0.5151], ["N", 0.908, 0.2651, 0.4463], ["O", 0.8024, 0.6726, 0.6784], ["O", 0.2407, 0.0164, 0.3273], ["O", 0.6397, 0.5219, 0.5602], ["O", 0.3761, 0.9678, 0.7084], ["Hf", 0.0811, 0.4862, 0.7155], ["Y", 0.0839, 0.0917, 0.4565], ["O", 0.5823, 0.2003, 0.8552], ["O", 0.3027, 0.0113, 0.8133], ["Y", 0.6593, 0.7547, 0.6792], ["N", 0.5953, 0.1691, 0.6295], ["O", 0.8218, 0.0113, 0.8139], ["O", 0.1268, 0.1907, 0.637], ["O", 0.7295, 0.7757, 0.5964], ["Y", 0.3415, 0.416, 0.6627], ["N", 0.2806, 0.6144, 0.562], ["N", 0.8597, 0.2971, 0.3514], ["Hf", 0.5729, 0.9981, 0.7089], ["Hf", 0.8968, 0.9365, 0.5595], ["N", 0.8366, 0.079, 0.5882], ["Y", 0.7523, 0.0517, 0.3438], ["Y", 0.6966, 0.7967, 0.4536], ["O", 0.7162, 0.6102, 0.4418], ["O", 0.1039, 0.2242, 0.5257], ["O", 0.0241, 0.8738, 0.4173], ["O", 0.7283, 0.7151, 0.7825], ["N", 0.503, 0.9639, 0.3289], ["Hf", 0.0633, 0.5394, 0.5902], ["Hf", 0.8926, 0.6348, 0.4793], ["O", 0.5906, 0.2428, 0.4233], ["Hf", 0.8101, 0.3567, 0.424], ["O", 0.4211, 0.9268, 0.4476], ["Hf", 0.3492, 0.5045, 0.4082], ["Hf", 0.0967, 0.5964, 0.3596], ["Hf", 0.6608, 0.8352, 0.8089], ["N", 0.6915, 0.1843, 0.5281], ["O", 0.4815, 0.6219, 0.6295], ["Y", 0.2717, 0.1976, 0.566], ["Hf", 0.3517, 0.7654, 0.5077], ["O", 0.2814, 0.5953, 0.4599], ["Hf", 0.5579, 0.4244, 0.4632], ["O", 0.3509, 0.8162, 0.7911], ["O", 0.4129, 0.3193, 0.8025], ["O", 0.0351, 0.279, 0.7289], ["O", 0.7018, 0.4692, 0.7966], ["Hf", 0.0185, 0.5351, 0.8431], ["O", 0.0424, 0.7015, 0.8084], ["Hf", 0.9584, 0.1952, 0.7949], ["Hf", 0.5105, 0.1033, 0.4911], ["O", 0.7627, 0.4522, 0.6246], ["Hf", 0.0385, 0.2968, 0.3872], ["Hf", 0.2236, 0.4326, 0.5142], ["O", 0.0277, 0.4022, 0.5372], ["N", 0.1716, 0.784, 0.4986], ["N", 0.2555, 0.7757, 0.379], ["O", 0.1042, 0.7054, 0.2993], ["O", 0.5921, 0.2431, 0.7249], ["N", 0.4362, 0.4948, 0.4869], ["N", 0.4355, 0.9483, 0.5488], ["O", 0.9918, 0.8637, 0.6145], ["Hf", 0.3331, 0.6608, 0.8307], ["Hf", 0.6154, 0.0274, 0.5879], ["O", 0.2546, 0.0314, 0.6236], ["Hf", 0.5162, 0.6022, 0.5555], ["O", 0.4829, 0.6187, 0.8238], ["N", 0.5124, 0.8531, 0.8637], ["Y", 0.8712, 0.6401, 0.7508], ["Hf", 0.4741, 0.0072, 0.8361], ["Hf", 0.6983, 0.2909, 0.7949], ["O", 0.9122, 0.9977, 0.6855], ["O", 0.5999, 0.8509, 0.7428], ["O", 0.5504, 0.7716, 0.5141], ["Hf", 0.426, 0.1511, 0.6697], ["O", 0.87, 0.4964, 0.8891], ["O", 0.1093, 0.9404, 0.7393], ["Hf", 0.2908, 0.8768, 0.3052], ["N", 0.9657, 0.3843, 0.6465], ["N", 0.3284, 0.8659, 0.2299], ["N", 0.0007, 0.1056, 0.3733], ["O", 0.1868, 0.3238, 0.4397], ["O", 0.5119, 0.5258, 0.7168], ["Hf", 0.5478, 0.5076, 0.7861], ["Y", 0.0142, 0.9427, 0.341], ["N", 0.9542, 0.5619, 0.4161], ["N", 0.547, 0.8831, 0.6469], ["N", 0.4678, 0.2466, 0.5185], ["Hf", 0.9407, 0.176, 0.6543], ["Hf", 0.2001, 0.872, 0.4322], ["O", 0.456, 0.3032, 0.6233], ["Hf", 0.257, 0.1481, 0.7855], ["Hf", 0.4656, 0.8437, 0.3882], ["N", 0.191, 0.6092, 0.8852], ["N", 0.252, 0.5552, 0.6784], ["H", 0.7437, 0.8222, 0.2917], ["H", 0.8583, 0.3384, 0.3173], ["H", 0.4214, 0.8992, 0.2152], ["H", 0.2591, 0.7895, 0.2084], ["H", 0.781, 0.4334, 0.9013], ["H", 0.0848, 0.1187, 0.8539], ["H", 0.2, 0.6386, 0.9216], ["H", 0.5391, 0.8475, 0.9]]}, "definitions": "The barrier for holes is the channel's valence edge less the insulator's, and that for electrons is the insulator's conduction edge less the channel's. By our own rule, the glass's valence edge passes over one filled level for every 20 anions, which in oxides usually puts it 0.2 to 0.7 eV under the highest, and with nitrogen can put it further. Its conduction edge passes over up to as many empty levels that are spread over fewer than ten atoms.", "run_times": ["r²SCAN and HSE06 on the channel in our DFT code, 2 runs (3 to 12 atoms): 24 to 45 s each on 16 vCPUs (AMD EPYC, Intel Xeon).", "melt, quench and vibrations of the glass with PET-MAD, 6 runs (106 atoms): 1,800 to 2,693 s each on 4 vCPUs (AMD EPYC).", "r²SCAN relaxation of the glass in our DFT code, 6 runs (106 atoms): 135 to 585 s each on 16 vCPUs (AMD EPYC).", "levels of the glass in our DFT code, once with HSE06 and twice with dielectric-dependent PBE0, 6 runs (106 atoms): 565 to 1,145 s each on 16 vCPUs (AMD EPYC).", "melt and quench of the film with PET-MAD, 16 runs (131 atoms): 1,920 to 2,799 s each on 4 vCPUs (AMD EPYC).", "relaxation of the sheet on the film with PET-MAD and D3, 16 runs (167 atoms): 515 to 703 s each on 4 vCPUs (AMD EPYC).", "r²SCAN+rVV10 relaxation of the stack in our DFT code, 16 runs (167 atoms): 125 to 230 s each on 16 vCPUs (AMD EPYC)."]}